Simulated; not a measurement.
{"formula": "TiSn2O6", "space_group": "P4_2/mnm", "property": "dielectric response", "method": {"name": "r²SCAN perturbation theory, at 0 K", "program": "dft", "known_error": "In our tests against measurements, in r²SCAN, electronic permittivities under 5, in transition metals' compounds, were typically 10% off (4 crystals), and static ones from 20 to 40 were 16% off (20, mostly measured at room temperature)."}, "notes": ["The indices and the reflectance, at normal incidence, hold well below the gap and above the vibrations, and the polarisability is by Clausius and Mossotti's relation. A single permittivity is a mean over directions, and the single index and the reflectance follow from the mean electronic permittivity. The principal indices are listed lowest first, and the birefringence is their spread.", "Tensors have x along a and y in the plane of a and b, and a Born tensor is that of the atom at its site's listed position, with a row for each direction of the field. An element's sites are numbered in the structure's order.", "The listed frequencies are harmonic, at Γ and transverse, with each degenerate set given once. Stability away from Γ wasn't calculated.", "The values leave out spin–orbit coupling.", "The remaining notes are on the crystal's structure and ground state.", "The gap in r²SCAN is typically 20 to 30% too narrow, by our tests."], "caution": "Some of these results are doubtful; see the notes after them.", "structure": {"cell": {"a": 4.704, "c": 9.383}, "sites": [["Ti", "2a", 0, 0, 0], ["Sn", "4e", 0, 0, 0.3338], ["O", "4f", 0.2971, 0.2971, 0], ["O", "8j", 0.3089, 0.3089, 0.3395]], "relaxed_in": "r²SCAN", "starting_structure": "a calculated one from the Open Quantum Materials Database"}, "values": {"static_permittivity": 23.3, "electronic_permittivity": 4.89, "ionic_permittivity": 18.4, "refractive_index": 2.21, "principal_refractive_indices": [2.164, 2.164, 2.302], "birefringence": 0.138, "reflectance_below_the_gap": 0.142, "electronic_polarisability_Å3_per_formula_unit": 14.0, "static_permittivity_tensor": [[24.2, 0, 0], [0, 24.2, 0], [0, 0, 21.6]], "electronic_permittivity_tensor": [[4.68, 0, 0], [0, 4.68, 0], [0, 0, 5.3]], "born_charges_e": [{"site": "Ti", "mean": 6.02, "tensor": [[5.68, 0.7, 0], [0.7, 5.68, 0], [0, 0, 6.7]]}, {"site": "Sn", "mean": 4.53, "tensor": [[4.39, 0.47, 0], [0.47, 4.39, 0], [0, 0, 4.8]]}, {"site": "O1", "mean": -2.52, "tensor": [[-2.75, -1.4, 0], [-1.4, -2.75, 0], [0, 0, -2.06]]}, {"site": "O2", "mean": -2.51, "tensor": [[-2.24, -0.87, -0.48], [-0.87, -2.24, -0.48], [-0.49, -0.49, -3.04]]}], "infrared_active_frequencies_cm-1": [112, 230, 269, 281, 328, 328, 376, 442, 483, 551, 569, 699], "permittivity_that_each_adds": [0.15, 8.05, 2.65, 0.09, 0.27, 2.85, 2.53, 0.13, 0.48, 0.04, 1.16, 0.0], "other_optical_frequencies_cm-1": [111, 133, 151, 213, 222, 229, 247, 277, 287, 312, 340, 364, 400, 439, 526, 531, 578, 579, 594, 599, 600, 670, 702, 744, 774], "highest_polar_longitudinal_frequency_cm-1": 762}, "ground_state": {"method": "r²SCAN", "program": "dft", "energy_above_hull_meV_per_atom": 33, "magnetic_order": "none"}, "notes_on_the_results": {"notes": ["The k-mesh may be coarse for the vibrations. It wasn't refined further, since a small error in their forces would change the static permittivity by under 4%.", "Of the 18.4 that the ions add to the mean permittivity, 8.05 comes from the vibration at 230 cm⁻¹ (kinetic energy 85% O and 12% Sn), 2.85 from that at 328 cm⁻¹ (82% Ti and 15% O) and 2.65 from that at 269 cm⁻¹ (66% Ti and 29% O). The lowest vibration that adds 0.1 or more is at 112 cm⁻¹ (54% Sn and 40% Ti), and adds 0.15. The polar vibrations' mean frequency, weighted by what each adds and taken over inverse squares, is 269 cm⁻¹.", "The lowest optical vibration's kinetic energy is 94% Sn, and the highest one's 100% O.", "The structure's symmetry forbids piezoelectricity."]}, "run_times": {"this_property": ["r²SCAN DFPT Γ-point phonons, permittivity and Born charges with their ground state (18 atoms, 64 k-points, further k-points of its own for the field's response): 35 s on 16 vCPUs (AMD EPYC)."]}}